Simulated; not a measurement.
{"formula": "SrC18", "space_group": "P-62m", "property": "electric field gradients and quadrupole couplings", "method": {"name": "r²SCAN+rVV10", "program": "dft", "known_error": "In our tests on 74 crystals, 83 quadrupole couplings of various elements lay typically 10% from the measured ones, and within 25% four times in five, though small ones can be far off."}, "notes": ["The gradients are for atoms at rest. Vzz is the tensor's principal value of largest size. A coupling is the size of eQVzz/h, for the isotope's tabulated quadrupole moment Q (Stone, IAEA, INDC(NDS)-0833, 2021). A site's number counts its element's sites in the structure's order."], "structure": {"cell": {"a": 4.271, "c": 11.669}, "sites": [["Sr", "1a", 0, 0, 0], ["C", "1b", 0, 0, 0.5], ["C", "2d", "1/3", "2/3", 0.5], ["C", "3g", 0.3333, 0, 0.5], ["C", "6i", 0.333, 0, 0.2159], ["C", "6i", 0.667, 0, 0.2159]], "relaxed_in": "r²SCAN+rVV10", "starting_structure": "a guess, made by putting other elements into another crystal's structure, and relaxing or resizing it with learned potentials"}, "values": {"sites": {"Sr": {"Vzz_1e21_V_per_m2": -8.07, "asymmetry": 0.0, "Vzz_axis": "along c", "isotope": "87Sr", "quadrupole_coupling_size_MHz": 59.5, "highest_NQR_line_MHz": 9.92}, "C1": {"Vzz_1e21_V_per_m2": 2.26, "asymmetry": 0.0}, "C2": {"Vzz_1e21_V_per_m2": 2.27, "asymmetry": 0.0}, "C3": {"Vzz_1e21_V_per_m2": 2.51, "asymmetry": 0.0}, "C4": {"Vzz_1e21_V_per_m2": 1.84, "asymmetry": 0.01}, "C5": {"Vzz_1e21_V_per_m2": 1.76, "asymmetry": 0.01}}}, "ground_state": {"method": "r²SCAN+rVV10", "program": "dft", "energy_above_hull_meV_per_atom": 5, "magnetic_order": "none"}, "notes_on_the_results": {"notes": ["At C1, C2, C3, C4 and C5, a coarser mesh of k-points may change the gradient by up to a quarter, or by 0.04 × 10²¹ V/m² where it is small."]}, "run_times": {"this_property": ["r²SCAN+rVV10 single point with electric field gradients, 2 runs (19 atoms): 8 s (720 k-points) and 13 s (1,350 k-points) on 16 vCPUs (AMD EPYC)."]}}